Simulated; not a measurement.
{"formula": "AgNbO3", "space_group": "Pbcm", "property": "the gap and the moments in a hybrid functional", "method": {"name": "a hybrid functional, starting from the crystal as relaxed in r²SCAN", "program": "dft", "settings": {"hybrid": "r2SCANh"}, "run_in": "r²SCANh", "as_run": ["The DFT code calculated the crystal as relaxed in r²SCAN, with no atom moved, in r²SCANh, which has 10% exact exchange at every range, with the rest of exchange and correlation from r²SCAN."], "in_general": "Bands and any moments are made self-consistent in the hybrid from the ground state's magnetic order, with atoms held and without spin–orbit coupling. The less a crystal screens, the more exact exchange it needs. In our tests against 125 nonmagnetic solids' measured gaps, HSE06 was mostly nearer where PBE0 gave under 5 eV, which averaged 0.5 too wide. PBE0 was nearer above. Beyond 6.5 eV both fell short. The DFT code gives the levels and the moments, and our own scripts find the band edges among them."}, "notes": ["The DFT code calculated the crystal as relaxed in r²SCAN, with no atom moved, in r²SCANh, which has 10% exact exchange at every range, with the rest of exchange and correlation from r²SCAN."], "structure": {"cell": {"a": 5.575, "b": 5.639, "c": 15.579}, "sites": [["Ag", "4c", 0.2414, 0.25, 0], ["Ag", "4d", 0.2377, 0.2201, 0.25], ["Nb", "8e", 0.2565, 0.7182, 0.125], ["O", "4c", 0.8088, 0.25, 0], ["O", "4d", 0.3052, 0.7714, 0.25], ["O", "8e", 0.0415, 0.034, 0.6398], ["O", "8e", 0.461, 0.0413, 0.1102]], "relaxed_in": "r²SCAN", "starting_structure": "a measured one from the Crystallography Open Database"}, "values": {"band_gap_by_r²SCANh_in_eV": 2.9}, "notes_on_the_results": {"notes": ["Band gap (r²SCANh): 2.90 eV, indirect, from a point near k = (0.45, 0.15, 0) to a point near k = (0.5, 0.48, 0). The least direct gap is 2.94 eV, at a point near k = (0.5, 0.47, 0). r²SCAN's own gap is 2.09 eV, and its least direct gap is 2.13 eV. Here k is in the reciprocal axes of the conventional cell."]}, "run_times": {"this_calculation": ["r²SCANh single point with band energies (40 atoms, 18 k-points, bands at 11 k-points): 84 s on 16 vCPUs (AMD EPYC)."]}}